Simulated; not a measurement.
{"formula": "Zn2AlSb(OH)12", "space_group": "P-3", "property": "relaxed structure and formation energy", "method": {"name": "r²SCAN+rVV10", "program": "dft", "known_error": "On layered crystals in our tests, it missed measured formation enthalpies by 0.08 eV per atom and volumes by 1.9% on average. Its competing phases and elements may have used any of our builds. Put on one zero, their energies agreed within 0.13 meV per atom in nine of ten, but about one magnetic run in fifty ended in another state."}, "notes": ["A learned potential took the relaxation's first steps, and DFT finished it. No distortion of lower symmetry was looked for, except any that an order of spins or orbitals brings, so the crystal may be unstable against one.", "The values with spin–orbit coupling rest on a further run, with no atom moved. All the others leave it out.", "The hull is built from a list of measured and predicted phases of these elements, in the same method. Most of those were relaxed by a learned potential and then loosely by DFT, which in a few left the potential's cell as it was.", "The formation energy leaves out zero-point energy, which matters with so much hydrogen.", "A label such as O1 counts that element's sites, in the structure's order.", "Our list of phases has no other structure of this formula, so none was compared.", "The relaxed crystal is itself among the listed phases, one from the Materials Project.", "The gap in r²SCAN+rVV10 is typically 20 to 30% too narrow, by our tests."], "values": {"formation_energy_eV_per_atom": -1.441, "energy_above_hull_meV_per_atom": 4, "cohesive_energy_eV_per_atom": 4.02, "band_gap_eV": 3.4, "gap_is_direct": false, "least_direct_gap_eV": 3.78, "density_g_per_cm3": 3.31, "volume_Å3_per_atom": 8.66, "magnetic_order": "none", "formation_energy_with_spin_orbit_eV_per_atom": -1.44, "band_gap_with_spin_orbit_eV": 3.4, "least_direct_gap_with_spin_orbit_eV": 3.77, "dimensions_of_bonding": 2, "is_polar": false, "nearest_neighbours_Å": {"O–H": 0.98, "Al–O": 1.91, "Sb–O": 1.97, "Zn–O": 2.09}, "neighbours": {"Zn": "6 O (3 at 2.09 and 3 at 2.14 Å) [ZnO₆ octahedron, angles 75 to 103°]", "Al": "6 O at 1.91 Å [AlO₆ octahedron, angles 84 to 96°]", "Sb": "6 O at 1.97 Å [SbO₆ octahedron]", "O1": "1 H at 0.98 Å, 1 Al at 1.91 Å and 2 Zn at 2.09 and 2.14 Å", "O2": "1 H at 0.98 Å and 1 Sb at 1.97 Å", "H1": "1 O at 0.98 Å, facing 1 O at 1.81 Å (O–H···O 173°)", "H2": "1 O at 0.98 Å, facing 1 O at 1.74 Å (O–H···O 153°)"}, "shortest_distances_of_other_pairs_Å": {"Zn–Al": 3.1, "Zn–Zn": 3.1}, "lowest_mixture_of_other_formulas": [{"formula": "H2O", "space_group": "R-3", "share_of_atoms": 0.482, "formation_energy_eV_per_atom": -1.067, "structure_is_from": "the Materials Project"}, {"formula": "Al(OH)3", "space_group": "P2_12_12_1", "share_of_atoms": 0.25, "formation_energy_eV_per_atom": -1.926, "structure_is_from": "the Materials Project"}, {"formula": "Zn7Sb2O12", "space_group": "Cmme", "share_of_atoms": 0.188, "formation_energy_eV_per_atom": -1.68}, {"formula": "ZnSb2O6", "space_group": "P4_2/mnm", "share_of_atoms": 0.08, "formation_energy_eV_per_atom": -1.673, "structure_is_from": "the Materials Project"}], "energy_above_that_mixture_meV_per_atom": 4}, "structure": {"cell": {"a": 5.361, "c": 9.74}, "sites": [["Zn", "2d", "1/3", "2/3", 0.0096], ["Al", "1a", 0, 0, 0], ["Sb", "1b", 0, 0, 0.5], ["O", "6g", 0.0045, 0.3071, 0.8983], ["O", "6g", 0.1315, 0.3398, 0.6198], ["H", "6g", 0.0325, 0.3118, 0.7992], ["H", "6g", 0.12, 0.6578, 0.6142]], "relaxed_in": "r²SCAN+rVV10", "before_relaxation": {"source": "a calculated one from the Materials Project", "space_group": "P-3", "cell": {"a": 5.455, "c": 9.901}, "sites": [["Zn", "2d", "1/3", "2/3", 0.006], ["Al", "1a", 0, 0, 0], ["Sb", "1b", 0, 0, 0.5], ["O", "6g", 0.0022, 0.3046, 0.8991], ["O", "6g", 0.1208, 0.3401, 0.6189], ["H", "6g", 0.0231, 0.3084, 0.8003], ["H", "6g", 0.1289, 0.6701, 0.6114]]}}, "notes_on_the_results": {"notes": ["Through its 6 O, Zn shares edges with 3 Zn and 3 Al. Through its 6 O, Al shares edges with 6 Zn. Through its 6 O, Sb shares no corner.", "The strongest bonds, judged by their lengths, form layers and separate SbO₆H₆ groups, and the shortest contact between those is O–H at 1.74 Å. That joins two of one kind of part, and not parts of different kinds. Between atoms other than H it is O–O at 2.65 Å.", "The formation energy is relative to hcp Zn, fcc Al, rhombohedral Sb, O₂ molecules and H₂ molecules.", "The Al(OH)₃ in the mixture lies 12 meV per atom below a measured form, which is in space group P2_1/c (COD 1200016).", "No moments survive from a start with parallel spins.", "The band gap is indirect, from a point near k = (0.33, 0.33, 0.44) to Γ. The least direct gap lies at Γ. Here k is in the reciprocal axes of the conventional cell."]}, "run_times": {"relaxation_and_ground_state": ["The learned potential PET-MAD, first guess at the structure, which DFT may not use (28 atoms): 15 s on 4 vCPUs (AMD EPYC).", "r²SCAN+rVV10 single point, 2 runs (28 atoms): 11 s (32 k-points) and 21 s (48 k-points, spin-polarised) on 4 vCPUs (Intel Xeon).", "r²SCAN+rVV10 relaxation (28 atoms, 48 k-points, 7 steps): 13 s on 4 vCPUs (AMD EPYC).", "r²SCAN+rVV10 relaxation (28 atoms, 196 k-points, 2 steps): 5 s on 16 vCPUs (AMD EPYC).", "r²SCAN+rVV10 single point with band energies, 2 runs (28 atoms, 48 k-points): 9 s (bands at 10 k-points) and 13 s (bands at 65 k-points) on 4 vCPUs.", "r²SCAN+rVV10+SOC single point with band energies (28 atoms, 32 k-points, bands at 11 k-points): 68 s on 4 vCPUs (AMD EPYC 7R43).", "Together these used 11 vCPU-minutes."]}}